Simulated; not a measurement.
{"formula": "Ag3SbSe2S2", "space_group": "C2", "property": "piezoelectric response", "method": {"name": "r²SCAN+rVV10, from the Berry phases and stresses of strained cells, the Born charges and the vibrations at Γ, at 0 K, with the response to a field in r²SCAN", "program": "dft", "known_error": "In our tests of r²SCAN on three crystals like wurtzite, d₃₃ was 2 to 20% from the measured one, and a soft crystal's coefficients, or those whose electrons' and atoms' parts largely cancel, can be much further off."}, "notes": ["The coefficients are the independent ones of one domain, in Voigt's notation, with x along a and y in the plane of a and b. e is for a held strain, and d for a free crystal.", "The values leave out spin–orbit coupling.", "The remaining notes are on the crystal's structure and ground state.", "r²SCAN+rVV10 puts Cu's and Ag's filled d levels too high, so such a compound's gap is typically 0.6 to 1.1 eV too narrow, and can close."], "caution": "The crystal's structure or ground state is in some doubt; see the notes after the results.", "structure": {"cell": {"a": 12.658, "b": 5.694, "c": 6.146, "beta": 118.6}, "sites": [["Ag", "2a", 0, 0, 0], ["Ag", "4c", 0.2189, 0.3446, 0.2693], ["Sb", "2b", 0, 0.4442, 0.5], ["Se", "4c", 0.1434, 0.1693, 0.8355], ["S", "4c", 0.1101, 0.6725, 0.3518]], "relaxed_in": "r²SCAN+rVV10", "starting_structure": "a calculated one from the Open Quantum Materials Database"}, "values": {"largest_longitudinal_e_C_per_m2": 0.42, "largest_longitudinal_d_pC_per_N": 13.7, "largest_shear_d_pC_per_N": 19.8, "size_of_hydrostatic_d_pC_per_N": 6.1, "largest_longitudinal_g_mV_m_per_N": 112, "largest_thickness_coupling_k2_percent": 2.6, "largest_shear_thickness_coupling_k2_percent": 4.1, "largest_clamped_film_e31f_C_per_m2": 0.44, "largest_harvesting_figure_GPa": 1.7, "e_C_per_m2": {"e14": -0.14, "e16": 0.18, "e21": 0.34, "e22": 0.32, "e23": -0.16, "e25": -0.12, "e34": 0.03, "e36": -0.16}, "d_pC_per_N": {"d14": -9.9, "d16": 8.9, "d21": 3.8, "d22": 13.7, "d23": -11.4, "d25": -3.7, "d34": 1.8, "d36": -7.8}, "elastic_constants_GPa": {"C11": 53.1, "C12": 31.6, "C13": 29.0, "C22": 44.9, "C23": 37.3, "C33": 67.7, "C44": 14.2, "C55": 10.0, "C66": 19.9, "C15": -9.0, "C25": -1.9, "C35": 1.8, "C46": -0.4}}, "ground_state": {"method": "r²SCAN+rVV10", "program": "dft", "energy_above_hull_meV_per_atom": 42, "magnetic_order": "none"}, "notes_on_the_results": {"notes": ["The longitudinal e is largest in size along (x, y, z) = (−0.64, 0.72, 0.27), at +0.42 C/m². Of that, −0.46 comes from the electrons with the atoms held, and +0.88 from the atoms' shifts.", "A plate's most nearly longitudinal thickness vibration has a coupling k² of up to 2.6%, with the plate's normal along (x, y, z) = (−0.60, 0.76, 0.25). Along it, the static permittivity with the cell held is 12.0, and the stiffness against stretching is 61 GPa. A shear thickness vibration's k² is up to 4.1%, with the normal along (x, y, z) = (−0.83, 0.00, 0.56).", "In a film that its substrate holds in the plane, the transverse coefficient e₃₁,f, which is the charge on its faces for a stretch in the plane, is up to 0.44 C/m² in size, with the film's normal along b. The harvesting figure e₃₁,f²/ε is up to 1.7 GPa, with the normal along b, where the film's relative permittivity is 13.2.", "In size, the largest longitudinal d is 13.7 pC/N, along b. The largest voltage coefficient g of a plate with electrodes on its faces, which is d over the free crystal's permittivity, both along its normal, is 112 mV m/N, along b. The largest shear coefficient of any cut is 19.8 pC/N in size, with the field along (x, y, z) = (0.00, 0.80, 0.59), and the shear in a plane that contains the field. The hydrostatic coefficient, which is the polarisation that an equal pressure on all sides gives, is 6.1 pC/N in size. For a field along the polar axis, in whichever sense gives the larger result, the least of the three principal strain coefficients is −11.6 pC/N.", "The remaining notes are on the crystal's structure and ground state.", "The crystal's relaxation moved far from the starting structure."]}, "run_times": {"this_property": ["r²SCAN+rVV10 finite-difference Γ-point phonons with their ground state (8 atoms, 200 k-points): 6.3 min on 16 vCPUs (AMD EPYC).", "r²SCAN DFPT permittivity and Born charges with their ground state (8 atoms, 200 k-points, 1,728-point k-mesh for the field's response in a reduced basis): 17 min on 16 vCPUs (AMD EPYC).", "r²SCAN+rVV10 single point with Berry-phase polarisation, 9 runs (8 atoms, 8×8×8 k-mesh): 33 to 62 s each on 16 vCPUs (AMD EPYC), summing to 7.0 min.", "Together these used 8.1 vCPU-hours."]}}